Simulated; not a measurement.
{"formula": "Pd2Cu5Si", "space_group": "Pbam", "property": "Bader charges", "method": {"name": "r²SCAN, with Bader's analysis of the density", "program": "our DFT code", "known_error": "In our tests on over 100 crystals, our DFT code's and VASP's mean charges of an element differed by 0.01 e in the median, and by about 0.3 e at most, in perchlorates, where our DFT code's match a calculation with all the electrons."}, "notes": ["A Bader charge is not an oxidation state: in a salt it's usually smaller, and in an alloy it also counts how the atoms share the space.", "Our own script averages the atoms' charges, and gives any maximum of the density on a bond between two like atoms of a non-metal or metalloid to those atoms.", "Electrons between the atoms, as in an electride, count as an atom's unless the density has a maximum there."], "values": {"mean_charges_e": {"Pd": -0.56, "Cu": 0.1, "Si": 0.63}, "mean_basin_volumes_Å3": {"Pd": 15.7, "Cu": 11.4, "Si": 11.4}}, "structure": {"cell": {"a": 5.185, "b": 10.301, "c": 3.732}, "sites": [["Pd", "4g", 0.1982, 0.3899, 0], ["Cu", "2b", 0, 0, 0.5], ["Cu", "4g", 0.1965, 0.1369, 0], ["Cu", "4h", 0.0538, 0.7475, 0.5], ["Si", "2d", 0, 0.5, 0.5]], "relaxed_in": "r²SCAN", "starting_structure": "a calculated one from the Alexandria database"}, "ground_state": {"method": "r²SCAN", "program": "our DFT code", "energy_above_hull_meV_per_atom": 58, "magnetic_order": "none"}, "run_times": {"this_property": ["Our DFT code, r²SCAN single point with Bader charges (16 atoms, 440 k-points): 20 s on 16 vCPUs (AMD EPYC)."]}}